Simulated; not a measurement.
{"formula": "AcSbS", "space_group": "P4/nmm", "property": "electric field gradients and quadrupole couplings", "method": {"name": "r²SCAN+rVV10", "program": "dft", "known_error": "These runs use's own PAW data, which differ from the ground state's."}, "notes": ["The gradients are for atoms at rest. Vzz is the tensor's principal value of largest size. A coupling is the size of eQVzz/h, for the isotope's tabulated quadrupole moment Q (Stone, IAEA, INDC(NDS)-0833, 2021).", "Spin–orbit coupling is left out, which can move the gradients at and beside Sb. In our tests it moved some heavy elements' by next to nothing, and Bi's in Bi₂Se₃ by over half.", "We haven't compared a gradient at Ac with measurement, so the known error doesn't cover it."], "caution": "Some of these results are doubtful; see the notes after them.", "values": {"sites": {"Ac": {"Vzz_1e21_V_per_m2": -0.7, "asymmetry": 0.0}, "Sb": {"Vzz_1e21_V_per_m2": -47.1, "asymmetry": 0.0, "Vzz_axis": "along c", "isotope": "121Sb", "quadrupole_coupling_size_MHz": 619, "highest_NQR_line_MHz": 186}, "S": {"Vzz_1e21_V_per_m2": -2.39, "asymmetry": 0.0, "isotope": "33S", "quadrupole_coupling_size_MHz": 4.01, "highest_NQR_line_MHz": 2.0}}}, "structure": {"origin_choice": 2, "cell": {"a": 4.266, "c": 9.377}, "sites": [["Ac", "2c", 0.25, 0.25, 0.3047], ["Sb", "2a", 0.75, 0.25, 0], ["S", "2c", 0.25, 0.25, 0.6272]], "relaxed_in": "r²SCAN+rVV10", "starting_structure": "a guess, made by putting other elements into another crystal's structure, and relaxing or resizing it with learned potentials"}, "ground_state": {"method": "r²SCAN+rVV10", "program": "dft", "energy_above_hull_meV_per_atom": 0, "magnetic_order": "none"}, "notes_on_the_results": {"notes": ["By Löwdin's projections in the DFT code, Sb's p orbital along the axis of Vzz holds 1.40 electrons, and the two across it 0.97 each on average. These counts move charge from anions to cations, so they compare only between sites with like neighbours, and to about 0.03 electron. In our tests such counts followed large changes of a gradient, but not always those of about 10%.", "At Ac and S, a coarser mesh of k-points may change the gradient by up to a quarter, or by 0.04 × 10²¹ V/m² where it is small."]}, "run_times": {"this_property": ["r²SCAN+rVV10 single point with electric field gradients (6 atoms, 2,352 k-points): 56 s on 4 vCPUs (Intel Xeon).", "r²SCAN+rVV10 single point with electric field gradients on a coarser k-mesh as a check (6 atoms, 1,152 k-points): 24 s on 4 vCPUs (Intel Xeon).", "r²SCAN+rVV10 single point (6 atoms, 216 k-points): 20 s on 4 vCPUs (Intel Xeon).", "Together these used 6.7 vCPU-minutes."]}}